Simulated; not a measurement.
{"formula": "Si", "space_group": "Cmcm", "property": "Bader charges", "method": {"name": "r²SCAN, with Bader's analysis of the density", "program": "our DFT code", "known_error": "In our tests on over 100 crystals, our DFT code's and VASP's mean charges of an element differed by 0.01 e in the median, and by about 0.3 e at most, in perchlorates, where our DFT code's match a calculation with all the electrons."}, "notes": ["A Bader charge is not an oxidation state: in a salt it's usually smaller, and in an alloy it also counts how the atoms share the space.", "Our own script averages the atoms' charges, and gives any maximum of the density on a bond between two like atoms of a non-metal or metalloid to those atoms.", "The remaining notes are on the crystal's structure and ground state.", "A crystal with this formula and space group has been made, but this one began from another, predicted structure, and needn't have the same arrangement of atoms.", "The gap in r²SCAN is typically 20 to 30% too narrow, by our tests."], "caution": "The crystal's structure or ground state is in some doubt; see the notes after the results.", "values": {"mean_charges_e": {"Si": 0.0}, "mean_basin_volumes_Å3": {"Si": 22.1}}, "structure": {"cell": {"a": 16.747, "b": 12.817, "c": 9.988}, "sites": [["Si", "4c", 0, 0.1446, 0.25], ["Si", "8e", 0.399, 0, 0], ["Si", "8f", 0, 0.2486, 0.0603], ["Si", "8f", 0, 0.4214, 0.1312], ["Si", "8g", 0.0708, 0.8722, 0.25], ["Si", "8g", 0.1158, 0.045, 0.25], ["Si", "16h", 0.1191, 0.2126, 0.5594], ["Si", "16h", 0.1761, 0.3755, 0.6267], ["Si", "16h", 0.1923, 0.0817, 0.0591]], "relaxed_in": "r²SCAN", "starting_structure": "a calculated one from the Alexandria database"}, "ground_state": {"method": "r²SCAN", "program": "our DFT code", "energy_above_hull_meV_per_atom": 130, "magnetic_order": "none"}, "notes_on_the_results": {"notes": ["The basins leave out 5% of the cell, where the density is under 0.001 electrons per bohr³.", "The remaining notes are on the crystal's structure and ground state.", "Another structure of this formula, a measured one (COD 4104917) in space group Fd-3m, lies 130 meV per atom below the crystal."]}, "run_times": {"this_property": ["Our DFT code, r²SCAN single point with Bader charges (46 atoms, 36 k-points): 22 s on 16 vCPUs (AMD EPYC)."]}}